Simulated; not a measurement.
{"formula": "CaFe12B6", "space_group": "R-3m", "property": "magnetocrystalline anisotropy and orbital moments", "method": {"name": "r²SCAN with spin–orbit coupling, in the projected form, by second variation, summed by tetrahedra, without the spins' canting", "program": "dft", "known_error": "On 20 ferromagnetic metals in our tests, given their measured structures and orders, it had the measured easy direction for 16 and the anisotropy constant within a factor of two for 10, but another order can reverse its sign. r²SCAN has no unique form for spins that can tilt. On 60 random magnets with small cells, in the DFT code but with smearing, older PAW data and coarser k-meshes, the spin–orbit part in its multicollinear form, which we trust less, differed from the projected form's by a median of 21%, and had the other sign for 6."}, "notes": ["The anisotropy is for 0 K, and includes the dipolar energy. We haven't tested the orbital moments against measurements.", "An element's sites are numbered as they come in the structure.", "The remaining notes are on the crystal's structure and ground state.", "r²SCAN puts the magnetic metals Cr, Fe and Co too low in energy beside many of their compounds, so one that has been made can seem unstable, most of all where that element is among its competing phases.", "r²SCAN can give a metal moments that are too large, or that the real one lacks, and can choose the wrong order."], "values": {"anisotropy_constant_MJ_per_m3": -0.47, "anisotropy_energy_meV_per_magnetic_atom": -0.048, "easy_plane_at_right_angles_to": "c", "direction_is_clear_of_the_k_point_error": true, "field_that_turns_it_out_of_the_plane_T": 0.75, "spin_magnetisation_T": 1.55, "orbital_moments_μB": {"spins along c": {"Ca": -0.001, "Fe1": 0.052, "Fe2": 0.056, "B": -0.002}, "spins along a": {"Ca": -0.003, "Fe1": 0.054, "Fe2": 0.055, "B": -0.003}}}, "structure": {"cell": {"a": 9.671, "c": 7.417}, "sites": [["Ca", "3a", 0, 0, 0], ["Fe", "18g", 0.3739, 0, 0.5], ["Fe", "18h", 0.0892, 0.9108, 0.3599], ["B", "18h", 0.1529, 0.8471, 0.611]], "relaxed_in": "r²SCAN", "starting_structure": "a guess, made by putting other elements into another crystal's structure, and relaxing or resizing it with learned potentials"}, "ground_state": {"method": "r²SCAN", "program": "dft", "energy_above_hull_meV_per_atom": 92, "magnetic_order": "ferromagnetic"}, "notes_on_the_results": {"notes": ["Spin–orbit coupling is added to the collinear state by second variation. In r²SCAN the spin moments within atomic spheres are Ca −0.10, Fe1 2.03, Fe2 2.65, B −0.20 μB.", "The spins lie in the plane at right angles to c. Along c they cost 0.048 meV per magnetic atom more, so K = −0.47 MJ/m³, to within about 0.02 from the k-points and how they are summed.", "In meV per magnetic atom, the energy along a less that along c is made of −0.0326 from spin–orbit coupling in second variation with smearing, −0.0048 from removing the smearing and −0.0111 from the dipolar fields between the atoms (without a sample's shape). Half the change in each element's spin–orbit energy is Ca −0.0010, Fe −0.0312, B −0.0001. That splits what two elements cause together equally between them, and would add up to the first part if second order were exact.", "Orbital moments are means over a site's atoms, projected on orthogonalised (Löwdin) atomic orbitals, in second variation, and positive where parallel to the atom's spin.", "As a magnet it has no easy axis, and so no magnetic hardness.", "The dipolar part is summed over the spin density of the run without spin–orbit coupling. It leaves out each atom's field on itself, taking an atom to be all the points that lie nearest to it. With touching spheres as the atoms, it would be −0.0110 meV per magnetic atom, in place of −0.0111.", "In its projected form, r²SCAN sees the spin density only along the direction that is being tested, so a tilt of the spins away from that direction has no exchange field. Symmetry lets the spins cant when they lie along some of these directions. The projected form leaves out the energy of that canting, which can exceed the whole anisotropy, and reverse its sign.", "The finest k-mesh has 1,728 points. The directions' energies are summed on it by tetrahedra, which have no smearing but converge more slowly with the k-mesh. The density, the spin and orbital moments and the elements' shares have a Gaussian smearing of 0.1 eV. The PAW data and the cutoff, of 561 eV, are the defaults of the DFT code."]}, "run_times": {"this_property": ["r²SCAN single point (19 atoms, 6×6×6 k-mesh, spin-polarised): 1.7 min on 4 vCPUs (Intel Xeon).", "NumPy and SciPy, dipolar sum over the spin density: 23 s on 4 vCPUs (Intel Xeon).", "r²SCAN single point with force-theorem magnetic anisotropy, continued from the converged state (19 atoms, 6×6×6 k-mesh, 12×12×12 k-mesh for the non-self-consistent bands, spin-polarised): 18 min on 4 vCPUs (Intel Xeon).", "Together these used 79 vCPU-minutes."]}}